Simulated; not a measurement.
{"formula": "Sr2CoTiO6", "space_group": "Fm-3m", "property": "magnetic ground state among collinear orders", "method": {"name": "r²SCAN+U (U = 2.3 eV on Co and 1.4 eV on Ti)", "program": "dft", "known_error": "On oxides and halides with a U in our tests, it told rightly whether a magnet has a net moment or is an antiferromagnet in 158 of 184, missed measured ordered moments by 0.3 μB on average, and gave an order to 10 of 11 that really have none. Its competing phases and elements may have used one too. Put on one zero, their energies agreed within 0.13 meV per atom in nine of ten, but about one magnetic run in fifty ended in another state."}, "notes": ["The moments are spins alone, and a site's is that within a sphere whose radius is about 0.4 of its atom's shortest bond.", "In our tests on oxides, the gap in r²SCAN with a U missed measured ones by 0.5 eV on average, and was about as often too wide as too narrow."], "caution": "Some of these results are doubtful; see the notes after them.", "structure": {"cell": {"a": 7.657}, "sites": [["Sr", "8c", 0.25, 0.25, 0.25], ["Co", "4a", 0, 0, 0], ["Ti", "4b", 0.5, 0.5, 0.5], ["O", "24e", 0.2455, 0, 0]], "relaxed_in": "r²SCAN+U (U = 2.3 eV on Co and 1.4 eV on Ti)", "starting_structure": "a calculated one from the Alexandria database"}, "values": {"magnetic_order": "antiferromagnetic", "kind_of_order_is_decided_in_this_method": true, "net_moment_μB_per_formula_unit": 0.0, "site_moments_μB": {"Co": [0.96, -0.96]}, "list_of_orders": [{"order": "the ground state's order (spins opposed in half of the Co–Co pairs at 5.41 Å)", "energy_meV_per_magnetic_atom": -3.5}, {"order": "spins opposed in 2/3 of the Co–Co pairs at 5.41 Å", "energy_meV_per_magnetic_atom": -1.4}, {"order": "parallel spins", "energy_meV_per_magnetic_atom": 0}, {"order": "no moments", "energy_meV_per_magnetic_atom": 343}]}, "ground_state": {"method": "r²SCAN+U", "program": "dft", "energy_above_hull_meV_per_atom": 39}, "notes_on_the_results": {"notes": ["By their coarse meshes of k-points, the list's energies can be several meV off.", "Spins are opposed in half of the Co–Co pairs at 5.41 Å and in all at 7.66 Å. The spins form alternating (111) layers, 4.4 Å apart.", "This is the lowest state found from seven collinear starts. The list's distances and energies, per Co, are from rougher runs with fewer k-points, on the structure relaxed from parallel spins. With the two compared states relaxed and with the full k-points, this state lies 3.4 meV per Co below parallel spins. In the list, the state at +343 is a metal.", "The electrons with a U may settle in several states, and this is the lowest that a search found in this cell. The orbitals with a U have less symmetry than the starting structure, and the atoms were free to follow. A run that starts from free atoms' orbitals, with high parallel spins, ends instead in a metal with moments of 3.2 μB. That lies 84 meV per atom above the lowest state that a search of the orbitals finds, with both on a starting guess that a learned potential had relaxed and DFT hadn't."]}}